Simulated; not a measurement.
{"formula": "AlV4S8", "space_group": "F-43m", "property": "each d shell's own U and V, and the gap and moments with them", "method": {"name": "linear response for U and V, starting from the crystal as relaxed in r²SCAN", "program": "dft", "settings": {"element": "V"}, "run_in": "PBEsol+U+V", "as_run": ["The DFT code calculated U and V by linear response in PBEsol, in the ground state's magnetic order and with no atom moved, and repeated that until they were self-consistent."], "by_quantity": ["band gap, spin moment of V: PBEsol with its own U and V"], "in_general": "U, the repulsion within a d shell, and V, that with the ligands' p shells, come from their occupations' response to shifted levels, self-consistently in PBEsol, on the ground state's structure and magnetic order. A U belongs to its functional and orbitals, here the 2+ ions'. Gaps missed measured ones by 0.7 eV on average. A 3d oxide's valence top can be falsely O p, as in LiCoO₂. The DFT code calculates the states, their responses and each U and V. Our own scripts take means, gaps and orbitals' shares from its outputs, and the middle of any V that it gives only as a range.", "caveats": ["The ground state's runs didn't search the filling of the open d or f shell, so a state of lower energy, perhaps with a gap, may have been missed.", "U and V are calculated, but the orbitals on which they act were chosen here partly for giving gaps nearer to some measured ones, perhaps including this crystal's."]}, "notes": ["The DFT code calculated U and V by linear response in PBEsol, in the ground state's magnetic order and with no atom moved, and repeated that until they were self-consistent."], "values": {"mean_U_by_linear_response_in_eV": 5.76, "mean_V_to_the_ligands_by_linear_response_in_eV": 0.49, "band_gap_by_PBEsol+U+V_in_eV": 0.46, "largest_moment_of_an_atom_by_PBEsol+U+V_in_μB": 1.78, "d_share_of_the_valence-band_top_by_PBEsol+U+V_in_%": 17}, "structure": {"cell": {"a": 9.701}, "sites": [["Al", "4a", 0, 0, 0], ["V", "16e", 0.3939, 0.3939, 0.3939], ["S", "16e", 0.1346, 0.1346, 0.1346], ["S", "16e", 0.6284, 0.6284, 0.6284]], "relaxed_in": "r²SCAN", "starting_structure": "a calculated one from the Materials Project"}, "notes_on_the_results": {"notes": ["U: V 5.76 eV. V: V–S 0.46 to 0.49 eV at 2.30 Å and 0.47 to 0.52 eV at 2.55 Å.", "Raising the d levels of one V atom drives electrons out of its shell at 0.475 per eV with the potential held, and at 0.132 once the other electrons have responded, on average over the V atoms. U is roughly the difference of those two rates' reciprocals.", "Occupations of the natural d orbitals, out of 1: V, 3.41 electrons, majority 0.95, 0.86, 0.38 × 2, 0.20 and minority 0.23 × 2, 0.06 × 3.", "Band gap: U and V give 0.46 eV, the same U alone gives 0.26 eV, and plain PBEsol gives none.", "Moments within atomic spheres, with U and V, with the same U alone and with neither, in turn: V 1.74, 1.78 and 0.56 μB.", "Within 0.3 eV of the k-mesh's band edges, the valence band is 80% S p and 17% V d, and the conduction band 51% S p and 44% V d. Here d is counted on the 2+ ions' orbitals.", "The valence band's top has the majority spin, by 0.12 eV, and the conduction band's bottom has the majority spin, by 1.23 eV.", "The electrons can settle in more than one state. A run from free atoms, at a first guess of U, ends in a metal 67 meV per atom above the one that was followed."]}, "run_times": {"this_calculation": ["PBEsol+U+V self-consistent Hubbard parameters by DFPT with ground states and bands (13 atoms, 2×2×2 k-mesh, 4-point q-mesh, spin-polarised): 12 min on 16 vCPUs (Intel Xeon)."]}}